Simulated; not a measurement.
{"formula": "PbBrF", "space_group": "P4/nmm", "property": "refractive index and optical absorption", "method": {"name": "r²SCAN by independent particles, moved to HSE06's gap, without excitons, local fields, phonons or spin–orbit coupling", "program": "dft", "known_error": "In our tests on 54 crystals with direct gaps over 1.2 eV, it missed the refractive index measured below the gap by 3% on average, while Abbe numbers were about a quarter too high, and absorption near the edge was often only half the measured."}, "notes": ["If p, d or f levels of Pb form a band edge, spin–orbit coupling mixes them, which can brighten a weak or forbidden transition, though not one that parity forbids.", "The onsets share the error of HSE06's gap. In our tests on ten halides of Tl or Pb, HSE06 without spin–orbit coupling missed the measured gap by 0.3 eV on average, either way.", "In our tests on five halides of Tl or Pb, HSE06's gap with the coupling was 0.4 to 1.0 eV narrower than the measured one.", "The remaining notes are on the crystal's structure and ground state.", "Without spin–orbit coupling, the gap in r²SCAN of a halide of Tl or Pb is typically about 10% too narrow.", "With spin–orbit coupling a gap in r²SCAN is usually too narrow, so it needn't be nearer the real one than the gap without."], "caution": "Some of these results are doubtful; see the notes after them.", "structure": {"origin_choice": 2, "cell": {"a": 4.177, "c": 7.746}, "sites": [["Pb", "2c", 0.25, 0.25, 0.1886], ["Br", "2c", 0.25, 0.25, 0.6535], ["F", "2a", 0.75, 0.25, 0]], "relaxed_in": "r²SCAN", "starting_structure": "a measured one from the Crystallography Open Database"}, "values": {"refractive_index_at_long_wavelengths": 2.17, "electronic_permittivity": 4.73, "refractive_index_at_589_nm": 2.26, "refractive_index_at_589_nm_by_polarisation": {"across c": 2.32, "along c": 2.12}, "birefringence_at_long_wavelengths": 0.17, "birefringence_at_589_nm": 0.198, "abbe_number": 20, "onset_of_direct_absorption_at_1_per_μm_eV": 4.58, "onset_above_band_gap_eV": 1.06, "onset_of_direct_absorption_at_10_per_μm_eV": 4.72, "direct_absorption_at_589_nm_per_μm": 0, "efficiency_of_an_ideal_solar_cell_0.5_μm_thick_by_direct_absorption_percent": 0.0}, "ground_state": {"method": "r²SCAN", "program": "dft", "energy_above_hull_meV_per_atom": 0, "magnetic_order": "none"}, "notes_on_the_results": {"notes": ["Every transition is moved up by 0.55 eV, which makes the least direct gap 3.52 eV, as in HSE06. That is also its band gap.", "The transition across r²SCAN's least direct gap, at Z, is forbidden or nearly so: its Kane energy 2|p|²/m is under 0.01 eV. The first transition at that point whose mean Kane energy is 1 eV or more lies 1.55 eV higher.", "Direct absorption that is under 1 per μm, but can still matter in a thick piece, begins at the least direct gap of 3.52 eV.", "The polarisations' onsets lie close together: their spread, from where one reaches 1 per μm to where all do, is 0.01 eV.", "Up to 11 eV, the mean ε₂, smoothed, has a peak of 10 at 6.3 eV.", "Spin–orbit coupling, which is left out, narrows the least direct gap by 0.33 eV, and may move the onsets by as much. A solar cell's efficiency could be far from this one."]}, "run_times": {"this_property": ["HSE06 single point with band energies (6 atoms, 64 k-points, bands at 3 k-points): 10 s on 16 vCPUs (AMD EPYC).", "r²SCAN single point with independent-particle optics, 2 runs (6 atoms, 128 k-points): 5 s (1 k-point for the optics, 13 empty bands) and 38 s (26 empty bands) on 4 vCPUs (AMD EPYC).", "Together these used 5.5 vCPU-minutes."]}}